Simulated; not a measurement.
{"formula": "La3In3AlGe2", "space_group": "P-62m", "property": "electric field gradients and quadrupole couplings", "method": {"name": "r²SCAN", "program": "dft", "known_error": "In our tests on 74 crystals, 83 quadrupole couplings of various elements lay typically 10% from the measured ones, and within 25% four times in five, though small ones can be far off."}, "notes": ["The gradients are for atoms at rest. Vzz is the tensor's principal value of largest size. A coupling is the size of eQVzz/h, for the isotope's tabulated quadrupole moment Q (Stone, IAEA, INDC(NDS)-0833, 2021).", "Spin–orbit coupling is left out, which can move the gradients at and beside In. In our tests it moved some heavy elements' by next to nothing, and Bi's in Bi₂Se₃ by over half."], "caution": "Some of these results are doubtful; see the notes after them.", "structure": {"cell": {"a": 7.715, "c": 4.449}, "sites": [["La", "3f", 0.4018, 0, 0], ["In", "3g", 0.753, 0, 0.5], ["Al", "1a", 0, 0, 0], ["Ge", "2d", "1/3", "2/3", 0.5]], "relaxed_in": "r²SCAN", "starting_structure": "a calculated one from the Alexandria database"}, "values": {"sites": {"La": {"Vzz_1e21_V_per_m2": 7.07, "asymmetry": 0.18, "isotope": "139La", "quadrupole_coupling_size_MHz": 35.2, "highest_NQR_line_MHz": 7.52}, "In": {"Vzz_1e21_V_per_m2": -5.22, "asymmetry": 0.12, "isotope": "115In", "quadrupole_coupling_size_MHz": 97.4, "highest_NQR_line_MHz": 16.2}, "Al": {"Vzz_1e21_V_per_m2": 0.47, "asymmetry": 0.0, "Vzz_axis": "along c", "isotope": "27Al", "quadrupole_coupling_size_MHz": 1.65, "highest_NQR_line_MHz": 0.496}, "Ge": {"Vzz_1e21_V_per_m2": -12.5, "asymmetry": 0.0, "isotope": "73Ge", "quadrupole_coupling_size_MHz": 59.2, "highest_NQR_line_MHz": 9.87}}}, "ground_state": {"method": "r²SCAN", "program": "dft", "energy_above_hull_meV_per_atom": 75, "magnetic_order": "none"}, "notes_on_the_results": {"notes": ["By Löwdin's projections, Al's p orbital along the axis of Vzz holds 0.67 electrons, and the two across it 0.71 each on average. These counts move charge from anions to cations, so they compare only between sites with like neighbours, and to about 0.03 electron. In our tests an imbalance of under 0.2 electron followed the gradient poorly.", "At La, In and Ge, a coarser mesh of k-points may change the gradient by up to a quarter, or by 0.04 × 10²¹ V/m² where it is small."]}, "run_times": {"this_property": ["r²SCAN single point with electric field gradients (9 atoms, 2,178 k-points): 37 s on 16 vCPUs (Intel Xeon).", "r²SCAN single point with electric field gradients (9 atoms, 1,134 k-points): 29 s on 4 vCPUs (AMD EPYC).", "r²SCAN single point (9 atoms, 539 k-points): 22 s on 4 vCPUs (AMD EPYC).", "Together these used 13 vCPU-minutes."]}}